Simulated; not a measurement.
{"formula": "Cs3Sr2USe6", "space_group": "C2/m", "property": "band gap", "method": {"name": "HSE06, without phonons or spin–orbit coupling", "program": "dft", "known_error": "We have no test on such magnets, and in our tests on four magnetic dioxides of actinides HSE06 missed the measured gap by 0.3 eV on average."}, "notes": ["Whether the gap is direct is judged in the zone of the magnetic cell, which is twice as large as the crystal's primitive cell and folds its bands.", "Spin–orbit coupling, which is left out, splits a partly filled f shell, and may change this gap markedly.", "The remaining notes are on the crystal's structure and ground state.", "A partly filled 5f shell has several states in r²SCAN, and a calculation can end in one that is up to 0.1 eV per atom above the lowest, with another gap and another ranking of the magnetic orders.", "The ground state's moments on uranium are the spins alone, without the orbital moments that spin–orbit coupling brings. The real moments on uranium, and their order, may be quite different, or they may vanish.", "r²SCAN puts the filled 5f levels of uranium too high and the empty ones too low, so the real gap may be much wider than r²SCAN's.", "r²SCAN+rVV10 can choose the wrong magnetic order, or give one to a crystal that really has none."], "caution": "The crystal's structure or ground state is in some doubt; see the notes after the results.", "values": {"band_gap_eV": 2.34, "gap_type": "indirect", "least_direct_gap_eV": 2.37, "band_gap_with_spin_orbit_eV": null}, "structure": {"cell": {"a": 7.648, "b": 13.207, "c": 8.641, "beta": 106.99}, "sites": [["Cs", "2a", 0, 0, 0], ["Cs", "4g", 0, 0.3232, 0], ["Sr", "4h", 0, 0.1656, 0.5], ["U", "2d", 0, 0.5, 0.5], ["Se", "4i", 0.2658, 0, 0.6951], ["Se", "8j", 0.2136, 0.3495, 0.6898]], "relaxed_in": "r²SCAN+rVV10", "starting_structure": "a calculated one from the Alexandria database"}, "ground_state": {"method": "r²SCAN+rVV10", "program": "dft", "energy_above_hull_meV_per_atom": 0, "band_gap_eV": 1.44, "band_gap_with_spin_orbit_eV": 1.22, "magnetic_order": "antiferromagnetic"}, "notes_on_the_results": {"notes": ["HSE06 with spin–orbit coupling isn't set up here for magnets. The change that the coupling makes in r²SCAN+rVV10 would leave a gap of 2.12 eV, but what it does to this partly filled shell there needn't hold in HSE06.", "The remaining notes are on the crystal's structure and ground state.", "The spins lie 7.6 Å or more apart and hardly couple, so they would be paramagnetic at all but the lowest temperatures.", "The ground state's band edges weren't searched for again with spin–orbit coupling, so its gap with that may be too wide."]}, "run_times": {"this_property": ["HSE06 single point with band energies, 2 runs (24 atoms, 12 k-points, bands at 6 k-points, spin-polarised): 24 to 33 min each on 32 vCPUs (Intel Xeon).", "PBEsol+U single point, 2 runs (24 atoms, 4 k-points, spin-polarised): 41 s to 5.4 min each on 4 vCPUs (Intel Xeon).", "PBEsol+U search for the lowest filling of the orbitals (24 atoms, 4 k-points, spin-polarised, light settings): 3.0 min on 4 vCPUs (Intel Xeon).", "Together these used 31 vCPU-hours."]}}